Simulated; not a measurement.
{"formula": "SrCaNF", "space_group": "R3m", "property": "refractive index and optical absorption", "method": {"name": "r²SCAN by independent particles, moved to HSE06's gap, without excitons, local fields, phonons or spin–orbit coupling", "program": "dft", "known_error": "In our tests on 54 crystals with direct gaps over 1.2 eV, it missed the refractive index measured below the gap by 3% on average, while Abbe numbers were about a quarter too high, and absorption near the edge was often only half the measured."}, "notes": ["The onsets share the error of HSE06's gap. In our tests on 150 semiconductors to which it gave 1 to 4 eV, HSE06 missed the measured gap by 0.3 eV on average, and was up to about 1 eV too narrow in ionic ones.", "The remaining notes are on the crystal's structure and ground state.", "The gap in r²SCAN is typically 20 to 30% too narrow, by our tests."], "structure": {"cell": {"a": 3.644, "c": 17.791}, "sites": [["Sr", "3a", 0, 0, 0], ["Ca", "3a", 0, 0, 0.4805], ["N", "3a", 0, 0, 0.7462], ["F", "3a", 0, 0, 0.2378]], "relaxed_in": "r²SCAN", "starting_structure": "a calculated one from the Open Quantum Materials Database"}, "values": {"refractive_index_at_long_wavelengths": 2.04, "electronic_permittivity": 4.15, "refractive_index_at_589_nm": 2.15, "refractive_index_at_589_nm_by_polarisation": {"across c": 2.16, "along c": 2.15}, "birefringence_at_long_wavelengths": 0.004, "birefringence_at_589_nm": 0.011, "abbe_number": 10, "onset_of_direct_absorption_at_1_per_μm_eV": 2.91, "onset_above_band_gap_eV": 0.06, "onset_of_direct_absorption_at_10_per_μm_eV": 3.3, "direct_absorption_at_589_nm_per_μm": 0, "efficiency_of_an_ideal_solar_cell_0.5_μm_thick_by_direct_absorption_percent": 5.5}, "ground_state": {"method": "r²SCAN", "program": "dft", "energy_above_hull_meV_per_atom": 21, "magnetic_order": "none"}, "notes_on_the_results": {"notes": ["Every transition is moved up by 0.63 eV, which makes the least direct gap 2.89 eV, as in HSE06. The band gap in HSE06 is 2.85 eV, and without phonons nothing is absorbed between the two.", "The transition across r²SCAN's least direct gap, at Γ, is allowed: its Kane energy 2|p|²/m is 2.04 eV, as a mean over polarisations (3.1 across c and 0.00 along c). That is summed over the 2 transitions within about 0.03 eV of the lowest.", "Some polarisation reaches 1 per μm at 2.90 eV, and at 3.26 eV all of them do, a spread of 0.36 eV. By axis, it is first reached at 2.90 eV across c and 3.26 eV along c.", "Up to 10 eV, the mean ε₂, smoothed, has peaks of 3.8 at 5.8 eV, 3.4 at 6.7 eV, 3.4 at 7.7 eV and 4.8 at 9.0 eV.", "Sunlight (AM1.5G) offers 2.7 mA/cm² above the band gap of 2.85 eV, of which a film 500 nm thick on a mirror, with no reflection at its front, absorbs 2.3. With only the radiative loss of a perfect absorber with that gap, a film's efficiency would be 5.5%."]}, "run_times": {"this_property": ["HSE06 single point with band energies (4 atoms, 196 k-points, bands at 3 k-points): 12 s on 16 vCPUs (AMD EPYC).", "r²SCAN single point with independent-particle optics, 2 runs (4 atoms, 256 k-points): 7 s (1 k-point for the optics, 17 empty bands) and 49 s (25 empty bands) on 4 vCPUs (AMD EPYC).", "Together these used 6.9 vCPU-minutes."]}}